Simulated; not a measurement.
{"formula": "Y(SeO4)Cl", "space_group": "C2/m", "property": "Bader charges", "method": {"name": "r²SCAN, with Bader's analysis of the density", "program": "our DFT code", "known_error": "In our tests on over 100 crystals, our DFT code's and VASP's mean charges of an element differed by 0.01 e in the median, and by about 0.3 e at most, in perchlorates, where our DFT code's match a calculation with all the electrons."}, "notes": ["Sites are numbered by element in the order of the structure's list, and are given only where an element's atoms differ by 0.05 e or more.", "A Bader charge is not an oxidation state: in a salt it's usually smaller, and in an alloy it also counts how the atoms share the space.", "Our own script averages the atoms' charges, and gives any maximum of the density on a bond between two like atoms of a non-metal or metalloid to those atoms.", "The remaining notes are on the crystal's structure and ground state.", "The gap in r²SCAN is typically 20 to 30% too narrow, by our tests."], "structure": {"cell": {"a": 9.9, "b": 7.064, "c": 6.609, "beta": 104.56}, "sites": [["Y", "4i", 0.2231, 0, 0.1273], ["Se", "4i", 0.3638, 0, 0.7307], ["Cl", "4i", 0.0204, 0, 0.7646], ["O", "4i", 0.2774, 0, 0.4884], ["O", "4i", 0.4694, 0, 0.241], ["O", "8j", 0.1873, 0.3223, 0.1397]], "relaxed_in": "r²SCAN", "starting_structure": "a calculated one from the Open Quantum Materials Database"}, "values": {"mean_charges_e": {"Y": 2.33, "Se": 3.07, "Cl": -0.73, "O": -1.17}, "charges_of_unlike_sites_e": {"O1": -1.14, "O2": -1.14, "O3": -1.2}, "mean_basin_volumes_Å3": {"Y": 12.5, "Se": 8.1, "Cl": 28.9, "O": 15.4}}, "ground_state": {"method": "r²SCAN", "program": "our DFT code", "energy_above_hull_meV_per_atom": 0, "magnetic_order": "none"}, "run_times": {"this_property": ["Our DFT code, r²SCAN single point with Bader charges (14 atoms, 180 k-points): 45 s on 4 vCPUs (Intel Xeon)."]}}